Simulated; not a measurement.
{"material": "amorphous Sb₅₀Se₅₀", "family": "selector and phase-change alloys", "design": {"base": "Se", "second": "Sb", "second_percent": 50, "third": null, "third_percent": 0, "fourth": null, "fourth_percent": 0}, "nominal_atomic_percent": {"Sb": 50.0, "Se": 50.0}, "method": "One cell of this glass, which learned potentials quenched from the melt and DFT then relaxed. One cell's values scatter about the glass's. The melts were cooled under a load, which was chosen to bring six trial glasses near their measured densities. So fast a quench leaves more disorder than a real glass has, and the composition may really crystallise or unmix. VASP then calculated the cells in r²SCAN+rVV10 at one k-point, without spin. A learned potential proposes how the ions follow a strain or a field, and directions in which it slides are pinned. That can leave one cell's modulus a fifth too high. The moduli are Voigt's averages, an upper bound. Neighbours are counted within 0.4 Å of the sum of their covalent radii but not across four-membered rings, and their means are over the atoms. The mean bond length averages each kind of bond's median. The formation energy is from the elements' crystals and molecules, with no correction. The electrons' responses are plain r²SCAN's. The spectrum is of independent electrons on a finer mesh, with the empty bands raised by HSE06's shift. Tauc's line is fitted where α is 100,000 to 400,000 per cm. The index is at 1550 nm, from that spectrum alone. The index leaves out the defects' absorption, below the Tauc gap or under 0.25 eV in r²SCAN. A nearly gapless cell's index can be a fifth from the others'.", "check_against_measurements": {"summary": "Against measurements on chalcogenide films and glasses, this method's mean error, and its root-mean-square error in a change, were: density 3% low and 4% (32 cases, and 1 with no value); Young's modulus 14% low and 20% (32 cases); index 7% high and 11% (18 cases); dielectric constant κ 4% high and 24% (8 cases, and 2 with no value); Tauc gap 22% low and 29% (27 cases). Over amorphous materials of all sorts, they were 1% high and 2% for 50 bond lengths, and 1% high and 13% for 53 coordination numbers. Between like materials the Tauc gap did no better than predicting no change. There were too few cases to judge dielectric constant κ. No formation energy or thermal conductivity was compared.", "properties": {"density": {"bar": "met", "least_change_taken_as_resolved": "10%"}, "Young's modulus": {"bar": "missed, with an error in a change of 20%, against a bar of 13% and 44% for predicting no change", "least_change_taken_as_resolved": "22%"}, "refractive index": {"bar": "missed, with an error in a change of 11%, against a bar of 3.5% and 22% for predicting no change", "least_change_taken_as_resolved": "13%"}, "mean bond length": {"bar": "missed, with an error in a change of 2.7% among films, against a bar of 2% and 22% for predicting no change", "least_change_taken_as_resolved": "4%"}, "mean coordination number": {"bar": "missed, with an error in a change of 13% (15% among films), against a bar of 10% and 69% for predicting no change", "least_change_taken_as_resolved": "17%"}}, "failed": {"Tauc gap, between like materials": "an error in a change of 29%, against a bar of 9% and 24% for predicting no change"}}, "atoms_in_the_cell": {"Sb": 50, "Se": 50}, "density_g_per_cm3": 5.388, "youngs_modulus_gpa": 21.611, "mean_coordination": 2.6, "mean_bond_length_angstrom": 2.695, "formation_energy_ev_per_atom": -0.133, "bulk_modulus_gpa": 17.579, "shear_modulus_gpa": 8.343, "failures": [], "structure_from_the_learned_potential": {"cubic_cell_side_angstrom": 14.417, "positions_angstrom": {"Sb": [[6.913, 12.909, 6.966], [3.99, 7.652, 12.661], [8.013, 2.15, 12.392], [4.788, 4.887, 5.941], [5.175, 8.96, 0.507], [1.551, 3.317, 2.167], [7.869, 1.996, 4.487], [8.847, 11.094, 3.618], [10.526, 13.996, 6.035], [6.703, 5.434, 2.629], [14.274, 8.803, 8.438], [10.5, 3.672, 7.018], [13.806, 5.285, 12.081], [2.963, 12.525, 6.244], [9.361, 7.869, 7.576], [11.803, 7.498, 9.083], [8.302, 1.046, 7.185], [12.503, 10.573, 3.96], [3.203, 7.323, 1.85], [5.644, 5.622, 9.417], [2.5, 10.598, 10.142], [10.338, 8.199, 11.626], [1.379, 13.533, 12.252], [0.837, 9.774, 4.409], [4.345, 1.231, 12.606], [12.841, 1.674, 10.76], [9.563, 5.324, 14.022], [11.997, 13.098, 0.452], [13.618, 7.232, 0.944], [12.615, 4.675, 8.768], [10.291, 4.708, 10.551], [3.555, 11.309, 0.135], [13.959, 7.533, 5.862], [5.282, 10.955, 10.54], [13.599, 1.009, 14.325], [5.141, 9.957, 4.007], [0.077, 4.63, 5.725], [5.338, 5.287, 13.7], [1.352, 10.661, 12.79], [8.583, 11.616, 12.308], [14.209, 13.317, 7.659], [10.611, 2.777, 3.582], [10.505, 11.367, 9.025], [4.634, 1.992, 4.285], [0.872, 14.192, 3.107], [2.69, 4.979, 9.414], [8.278, 13.936, 1.279], [2.168, 2.071, 9.46], [4.671, 14.347, 2.123], [10.158, 7.575, 2.488]], "Se": [[11.584, 8.266, 5.083], [2.145, 5.805, 6.955], [13.663, 13.391, 5.133], [11.613, 9.532, 1.586], [1.064, 6.644, 10.61], [10.619, 13.918, 2.545], [5.246, 12.302, 12.779], [0.204, 1.818, 7.878], [13.301, 13.528, 11.432], [13.278, 10.756, 7.079], [8.632, 9.295, 9.656], [8.602, 5.569, 8.648], [0.748, 5.569, 3.379], [5.302, 3.388, 8.024], [6.935, 12.775, 4.335], [5.538, 7.052, 7.28], [2.525, 0.656, 0.906], [9.578, 2.281, 10.18], [7.516, 8.922, 4.26], [0.751, 2.56, 11.635], [11.679, 5.577, 1.616], [7.47, 4.982, 12.172], [8.43, 3.82, 1.466], [6.011, 1.612, 0.079], [11.994, 1.884, 5.692], [5.928, 8.465, 11.111], [12.941, 7.768, 12.825], [9.36, 11.317, 6.699], [4.5, 10.447, 6.534], [7.432, 4.588, 5.062], [7.843, 11.368, 1.18], [3.62, 3.822, 12.428], [1.957, 2.227, 4.586], [9.289, 13.981, 13.258], [4.052, 7.58, 4.274], [13.543, 2.171, 2.256], [4.589, 3.961, 2.41], [0.769, 5.341, 14.287], [4.58, 0.046, 6.688], [2.997, 12.526, 3.606], [8.664, 7.645, 0.219], [11.82, 2.45, 13.112], [14.119, 12.182, 1.67], [11.037, 10.617, 12.272], [10.953, 5.064, 4.865], [11.698, 13.923, 8.378], [1.485, 9.307, 1.873], [6.238, 1.295, 10.776], [2.607, 13.239, 9.931], [8.748, 12.98, 10.066]]}}, "structure_relaxed_by_dft": {"cubic_cell_side_angstrom": 14.57, "positions_angstrom": {"Sb": [[6.8, 13.067, 7.297], [3.972, 7.654, 12.955], [8.383, 2.014, 12.563], [4.921, 5.2, 5.925], [5.223, 9.043, 0.57], [1.689, 3.435, 2.242], [8.185, 1.369, 4.292], [8.633, 11.61, 3.755], [10.558, 13.998, 6.144], [6.748, 5.789, 2.647], [14.465, 8.496, 7.691], [10.737, 3.496, 7.208], [14.209, 5.426, 12.276], [2.878, 12.723, 6.446], [9.861, 7.467, 7.522], [12.256, 7.447, 9.217], [8.333, 1.033, 7.151], [12.695, 11.08, 3.59], [3.194, 7.503, 2.016], [5.496, 5.497, 9.506], [2.292, 10.739, 10.292], [9.367, 8.561, 11.715], [1.357, 13.605, 12.487], [0.631, 9.843, 4.372], [4.545, 1.203, 12.787], [13.191, 1.576, 10.834], [9.581, 5.53, 14.195], [12.236, 13.489, 0.3], [13.81, 7.295, 0.949], [12.808, 4.616, 9.016], [10.484, 4.679, 10.729], [3.725, 11.437, 0.044], [13.524, 7.55, 5.083], [5.147, 10.779, 10.48], [13.95, 1.232, 14.479], [5.053, 10.275, 4.173], [0.345, 3.953, 5.752], [5.465, 5.274, 13.845], [1.387, 10.719, 13.018], [8.769, 11.272, 12.589], [14.193, 13.071, 7.843], [10.592, 3.014, 3.706], [10.434, 11.313, 9.157], [5.32, 2.134, 4.305], [0.839, 14.465, 3.306], [2.598, 4.938, 9.411], [8.683, 0.004, 1.262], [2.35, 1.913, 9.382], [4.822, 0.053, 2.19], [10.33, 7.887, 2.539]], "Se": [[11.344, 8.993, 5.042], [1.957, 5.676, 7.018], [13.808, 13.455, 5.32], [11.851, 9.694, 1.405], [1.346, 6.779, 10.758], [11.012, 14.297, 2.465], [5.414, 12.1, 12.71], [0.372, 1.623, 7.872], [13.485, 13.556, 11.558], [13.088, 10.671, 7.269], [8.647, 9.188, 9.168], [8.832, 5.393, 8.801], [0.839, 5.526, 3.65], [5.41, 3.448, 7.887], [6.555, 12.919, 4.686], [5.435, 7.185, 7.577], [2.556, 0.734, 1.145], [9.866, 2.185, 10.379], [7.478, 9.302, 4.217], [1.018, 2.251, 11.653], [11.779, 5.79, 1.822], [7.541, 5.355, 12.334], [8.446, 4.102, 1.52], [6.096, 1.554, 0.226], [12.117, 1.857, 5.604], [5.709, 8.324, 11.131], [12.971, 7.596, 13.046], [9.292, 11.61, 6.803], [4.32, 10.567, 6.698], [7.422, 5.344, 5.063], [7.696, 12.138, 1.366], [3.857, 3.754, 12.473], [2.068, 2.263, 4.683], [9.63, 14.357, 13.366], [4.019, 7.835, 4.436], [13.756, 2.422, 2.188], [4.813, 4.02, 2.525], [0.985, 5.448, 14.518], [4.519, 0.059, 6.99], [2.92, 12.857, 3.823], [8.783, 7.889, 0.204], [12.273, 2.648, 13.109], [14.317, 12.461, 1.626], [11.192, 10.404, 12.139], [10.902, 5.174, 5.247], [11.748, 13.96, 8.5], [1.503, 9.511, 1.903], [6.49, 1.11, 11.047], [2.651, 13.39, 10.189], [8.579, 12.685, 10.383]]}}, "run_times": ["melt and quench on a learned NEP in LAMMPS, and an anneal on PET-MAD-S 1.6, 6 runs (100 atoms): 675 to 1,226 s each on 4 vCPUs (AMD EPYC, Intel Xeon).", "r²SCAN+rVV10 relaxation in VASP, 5 runs (100 atoms): 433 to 1,209 s each on 16 vCPUs (AMD EPYC, Intel Xeon).", "r²SCAN response to a field in VASP, 2 runs (100 atoms): 1,464 to 2,997 s each on 16 vCPUs (AMD EPYC, Intel Xeon).", "r²SCAN+rVV10 force constants in VASP, 2 runs (100 atoms): 423 to 739 s each on 16 vCPUs (AMD EPYC, Intel Xeon).", "r²SCAN+rVV10 elastic constants in VASP, 5 runs (100 atoms): 713 to 1,429 s each on 16 vCPUs (AMD EPYC, Intel Xeon).", "HSE06 levels in VASP, 3 runs (100 atoms): 148 to 236 s each on 16 vCPUs (AMD EPYC, Intel Xeon).", "r²SCAN optical spectrum in VASP, 3 runs (100 atoms): 549 to 749 s each on 16 vCPUs (AMD EPYC, Intel Xeon).", "r²SCAN response to a field in VASP, with no result: 5,948 s on 16 vCPUs (AMD EPYC)."]}